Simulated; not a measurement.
{"formula": "CrPa4O10", "space_group": "P-1", "property": "magnetic ground state among collinear orders", "method": {"name": "r²SCAN", "program": "dft", "known_error": "On compounds of Ce, Yb and the actinides in our tests, it told rightly whether a magnet has a net moment or is an antiferromagnet in 29 of 41, and gave moments to 30 of 43 that have no magnetic order. Its competing phases and elements may have used any of our builds. Put on one zero, their energies agreed within 0.13 meV per atom in nine of ten, but about one magnetic run in fifty ended in another state."}, "notes": ["The moments are spins alone, and a site's is that within a sphere whose radius is about 0.4 of its atom's shortest bond.", "A label such as Pa2 counts that element's sites, in the structure's order.", "The values with spin–orbit coupling rest on a further run, with no atom moved and the spins started along c. All the others leave it out.", "Few compounds of Pa have been made, so a missing competing phase is likelier than usual.", "A partly filled 5f shell has several states in r²SCAN, and a calculation can end in one that is up to 0.1 eV per atom above the lowest, with another gap and another ranking of the magnetic orders. An order of the 5f electrons can distort a crystal far more here than it really does: in our tests it strained a cubic one by 3.5%.", "The moments on protactinium are the spins alone, without the orbital moment, which opposes the spin and is usually as large or larger. The real moments on protactinium, and their order, may be quite different, or they may vanish.", "In our tests r²SCAN made most magnetic metals' net moments too large, a few by over half. A weak moment can be several times too large, and even a large one may not be real.", "Without a U, r²SCAN can turn an insulating oxide or halide with moments into a metal."], "caution": "Some of these results are doubtful; see the notes after them.", "values": {"magnetic_order": "ferromagnetic", "kind_of_order_is_decided_in_this_method": false, "net_moment_μB_per_formula_unit": 2.0, "magnetisation_T": 0.12, "site_moments_μB": {"Cr": 3.24, "Pa2": -0.33, "Pa1": -0.4}, "spin_polarisation_at_fermi_level_percent": -98, "whole_band_gap_of_the_insulating_spin_eV": 1.05, "with_spin_orbit": {"sizes_of_spin_moments_μB": {"Cr": 3.25, "Pa": 0.23}, "net_spin_moment_μB_per_formula_unit": 2.68}, "without_it_on_the_same_k_points": {"sizes_of_spin_moments_μB": {"Cr": 3.24, "Pa": 0.37}, "net_spin_moment_μB_per_formula_unit": 2.0}, "list_of_orders_from_another_structure_or_filling": [{"order": "spins opposed in all of the Cr–Cr pairs at 5.38 Å and half at 6.59 Å (0.2 μB on Pa)", "energy_meV_per_magnetic_atom": -12.8}, {"order": "parallel spins (0.1 μB on Pa)", "energy_meV_per_magnetic_atom": 0}, {"order": "spins opposed in none of the Cr–Cr pairs at 5.38 Å and half at 6.59 Å (0.2 μB on only 3/4 of the Pa)", "energy_meV_per_magnetic_atom": 4.7}, {"order": "spins opposed in none of the Cr–Cr pairs at 5.38 Å and all at 6.59 Å (0.2 μB on Pa)", "energy_meV_per_magnetic_atom": 6.9}]}, "structure": {"cell": {"a": 5.394, "b": 6.486, "c": 6.56, "alpha": 81.84, "beta": 66.62, "gamma": 68.4}, "sites": [["Cr", "1a", 0, 0, 0], ["Pa", "2i", 0.1954, 0.3967, 0.1923], ["Pa", "2i", 0.3971, 0.8056, 0.4], ["O", "2i", 0.0328, 0.084, 0.2933], ["O", "2i", 0.1288, 0.2897, 0.8998], ["O", "2i", 0.2427, 0.5069, 0.5093], ["O", "2i", 0.3884, 0.6785, 0.109], ["O", "2i", 0.4981, 0.1167, 0.3185]], "relaxed_in": "r²SCAN", "starting_structure": "a calculated one from the Alexandria database"}, "ground_state": {"method": "r²SCAN", "program": "dft", "energy_above_hull_meV_per_atom": 34}, "notes_on_the_results": {"notes": ["Opposed spins lay about as low or lower in the rougher runs, and that order may not have been relaxed in the structure by which parallel spins then gained, so the kind of order isn't decided.", "By their coarse meshes of k-points, the list's energies can be several meV off.", "The runs in the list of orders had another structure, spin state or filling of the orbitals than the ground state, so their energies don't measure the coupling of its spins.", "The polarisation is averaged over about 0.1 eV, and is negative since it favours the minority spin.", "The crystal's relaxation began in space group I4/m with 15 atoms in the primitive cell, and didn't keep that symmetry.", "The opposed moments on Pa are too small to count in the order's name, and over 0.5 μB they would make it ferrimagnetic.", "This is the lowest state found from six collinear starts. The list's distances and energies, per Cr, are from rougher runs with fewer k-points, on the structure to which parallel spins first relaxed. With the two compared states relaxed and with the full k-points, the best other state lies 4.8 meV per Cr higher.", "Parallel spins gain 164 meV per Cr on leaving the crystal's symmetry, under which the electrons share a degenerate level's orbitals equally. That comes from filling some of those orbitals rather than others, together with the distortion, and mostly from the filling if the atoms hardly move.", "The ground state's Fermi level lies about 0.4 eV above a gap of about 0.5 eV, with 2 electrons between them for every 15 atoms. It is a half-metal, with its gap in the majority spin. r²SCAN puts the filled 5f levels of protactinium too high and the empty ones too low, which can close a gap, and then makes its magnetic order and spin polarisation unreliable.", "Spin–orbit coupling takes the ground state's density of states at the Fermi level from 0.34 to 0.64 per eV per atom. So large a change may come from a sharp peak, and is then unreliable."]}}